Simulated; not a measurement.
{"formula": "HfSi", "space_group": "Pnma", "property": "relaxed structure and ground state", "method": {"name": "PBEsol", "program": "VASP 6.6.1", "in_general": "The crystal is relaxed with density functional theory in VASP, a plane-wave PAW code, using PBEsol, a GGA functional, with spin. DFT starts from a learned potential's guess (PET-MAD or PET-OMat) where that lies near the starting structure, and from the starting structure too where the guess goes far. A few collinear magnetic orders are tried wherever a moment survives, and the relaxation keeps the starting symmetry unless such an order lowers it. All this is at 0 K, for perfectly ordered crystals, without zero-point energy, spin–orbit coupling, a Hubbard U or long-range dispersion forces. VASP gives the energies, forces and stresses, and our own optimiser moves the atoms and the cell, with the stress corrected for the finite cutoff."}, "structure": {"cell": {"a": 6.831, "b": 3.76, "c": 5.206}, "sites": [["Hf", "4c", 0.1754, 0.25, 0.1261], ["Si", "4c", 0.0432, 0.25, 0.6401]], "relaxed_in": "PBEsol", "starting_structure": "a measured one from the Crystallography Open Database", "before_relaxation": {"space_group": "Pnma", "cell": {"a": 6.889, "b": 3.772, "c": 5.223}, "sites": [["Hf", "4c", 0.178, 0.25, 0.124], ["Si", "4c", 0.04, 0.25, 0.63]]}}, "values": {"volume_Å3_per_atom": 16.71, "density_g_per_cm3": 10.26, "formation_energy_eV_per_atom": -0.895, "band_gap_eV": 0.0, "magnetic_order": "none"}, "measured": ["Measured at an unlisted temperature: a = 6.889 Å, b = 3.772 Å and c = 5.223 Å (Russian Metallurgy, page 128, 1969; COD 1538648). The relaxed volume is 1.5% smaller. In the measured cell, the relaxed fractional coordinates put every atom within 0.06 Å of its measured place."], "notes_on_the_results": {"notes": ["Relaxed HfSi: space group Pnma, 8 atoms in the primitive cell, 16.71 Å³ per atom, 10.26 g/cm³", "Neighbours: Hf has 7 Si (5 at 2.69, 1 at 2.82 and 1 at 2.87 Å) and 10 Hf at 3.32 to 3.76 Å. Si has 2 Si at 2.45 Å and 7 Hf (5 at 2.69, 1 at 2.82 and 1 at 2.87 Å).", "Formation energy: −0.895 eV per atom, from hcp Hf (space group P6_3/mmc) and Si (space group Fd-3m).", "Magnetism: no moments. No lower state came from starting with parallel spins.", "Band gap (PBEsol): none, as the valence and conduction bands overlap, by at least 0.59 eV. The density of states at the Fermi level, averaged over about 0.1 eV, is 0.20 per eV per atom."]}, "run_times": {"this_calculation": ["VASP, PBEsol single point, 4 runs (8 atoms): from 10 s (168 k-points, light settings) to 32 s (168 k-points, spin-polarised, light settings) on 16 vCPUs (AMD EPYC), summing to 78 s.", "The learned potential PET-OMat, finite-difference Hessian to precondition DFT's relaxation, 2 runs (8 atoms): 7 to 8 s each on 4 vCPUs (Intel Xeon).", "VASP, PBEsol relaxation, 2 runs (8 atoms): 68 s (144 k-points, 4 steps) and 2.0 min (360 k-points, 3 steps) on 16 vCPUs (AMD EPYC).", "VASP, PBEsol single point with band energies (8 atoms, 360 k-points, bands at 819 k-points): 2.1 min on 16 vCPUs (Intel Xeon).", "Together these used 1.8 vCPU-hours."]}}